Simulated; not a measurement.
{"formula": "NiCu3", "space_group": "R-3m", "property": "electron–phonon coupling and superconductivity", "method": {"name": "An attempt at harmonic phonons and their coupling to the electrons by linear response in r²SCAN, without spin–orbit coupling, and then at the isotropic Eliashberg equations, with an assumed μ* of 0.13, the conventional value (arXiv:cond-mat/9604124), which we take at the phonons' root mean square energy", "program": "dft", "known_error": "In our tests on 39 superconductors it gave 0.3 to 5.5 times the measured transition temperature, and typically 1.3 times, on 20 its λ was typically 1.5 times the value inferred from experiment, and a few metals that hardly superconduct, or don't, got transitions of up to 12 K."}, "caution": "Some of these results are doubtful; see the notes after them.", "structure": {"cell": {"a": 2.503, "c": 24.64}, "sites": [["Ni", "3a", 0, 0, 0], ["Cu", "3b", 0, 0, 0.5], ["Cu", "6c", 0, 0, 0.251]], "relaxed_in": "r²SCAN", "starting_structure": "a calculated one from the Alexandria database"}, "values": {"electron_phonon_coupling_lambda": null, "superconducting_temperature_K": null}, "ground_state": {"method": "r²SCAN", "program": "dft", "energy_above_hull_meV_per_atom": 16, "magnetic_order": "ferromagnetic", "kind_of_order_is_decided_in_this_method": false}, "notes_on_the_results": {"notes": ["No value is given. The ground state has moments, which a run in PBEsol didn't keep, and this calculation is of the crystal without them.", "The run's numbers follow all the same. They may be far off.", "The DFT code relaxed the crystal again in r²SCAN, where its volume is 0.2% smaller. Linear response gave its harmonic phonons and their coupling to the electrons, on a mesh that stands for a supercell 13 Å wide. The electrons' smearing of 0.4 eV, with which the phonons were calculated, can hide a weak charge-density wave. For the sums over the Fermi surface, the phonons and their coupling were interpolated onto a much denser mesh.", "Coupling: λ = 0.12, with 0.54 states per eV per atom at r²SCAN's Fermi level. The phonons that couple have a logarithmic mean of 21.3 meV and a root mean square of 23.5 meV, so λ⟨ω²⟩ = 64 meV². That product goes inversely as the mass of the atoms that move, so it weighs light atoms most, and compares the strength of scattering only between crystals of like masses. The highest phonon is 34.8 meV.", "Phonons under 23.0 meV give half of λ. By wavevector, the 37% of the zone that couples most strongly gives half. The three lowest of the 12 branches give 29%. By the atoms that move, Ni gives 0.03 and Cu gives 0.08.", "Transition: the isotropic Eliashberg equations give none down to 0.1 K with an assumed repulsion of μ* = 0.13, or even 0.10.", "The coupling makes the electrons 1 + λ = 1.12 times as heavy, and with that their heat capacity over the temperature is γ = 5.69 mJ/(mol K²) per formula unit. The bands alone give a plasma energy of E = 6.5 eV and a Fermi speed of v = 0.58 × 10⁶ m/s, in the mean over directions. With no isotropic transition, no gap, penetration depth or coherence length is given.", "With an eighth of the points on the mesh for the Fermi surface, λ comes out 3% higher. The full mesh's density of states is within 3% of the converged one. The phonons' own mesh wasn't refined. The phonons were calculated directly at none of the wavevectors that would double the primitive cell, so an instability there could be missed.", "The remaining notes are on the crystal's structure and ground state.", "The magnetic order is undecided, since the lowest states are too close to rank with confidence. DFT often gives a metal weak moments that the real one lacks, so this one's may not be real."]}, "run_times": {"this_property": ["r²SCAN single point (4 atoms, 256 k-points): 5 s on 4 vCPUs (AMD EPYC).", "r²SCAN relaxation (4 atoms, 1,024 k-points, 4 steps): 12 s on 4 vCPUs (AMD EPYC).", "r²SCAN relaxation (4 atoms, 5,488 k-points, 5 steps): 13 s on 16 vCPUs (AMD EPYC).", "r²SCAN DFPT electron–phonon coupling with its ground state, Boltzmann resistivity and Eliashberg equations (4 atoms, 1,323 k-points, 49-point q-mesh, 25,088-point fine k- and q-mesh): 33 min on 60 vCPUs (Intel Xeon).", "Together these used 33 vCPU-hours."]}}